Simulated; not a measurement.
{"formula": "NbCoNi4", "space_group": "F-43m", "property": "magnetic ground state among collinear orders", "method": {"name": "r²SCAN", "program": "dft", "known_error": "On metals of V to Ni other than oxides and halides in our tests, it told rightly whether a magnet has a net moment or is an antiferromagnet in 82 of 96, made strong magnets' net moments 14% too large on average, and gave moments to 13 of 22 that have no magnetic order. Its competing phases and elements may have used any of our builds. Put on one zero, their energies agreed within 0.13 meV per atom in nine of ten, but about one magnetic run in fifty ended in another state."}, "notes": ["The moments are spins alone, and a site's is that within a sphere whose radius is about 0.4 of its atom's shortest bond.", "Moments that are too large can reverse the polarisation's sign, as they do in iron.", "r²SCAN puts the magnetic metals Cr, Fe and Co too low in energy beside many of their compounds, so one that has been made can seem unstable, most of all where that element is among its competing phases.", "In our tests r²SCAN made most magnetic metals' net moments too large, a few by over half. A weak moment can be several times too large, and even a large one may not be real."], "caution": "Some of these results are doubtful; see the notes after them.", "values": {"magnetic_order": "ferromagnetic", "kind_of_order_is_decided_in_this_method": true, "net_moment_μB_per_formula_unit": 2.12, "magnetisation_T": 0.35, "site_moments_μB": {"Nb": -0.22, "Co": 1.81, "Ni": 0.21}, "spin_polarisation_at_fermi_level_percent": -5, "list_of_orders": [{"order": "parallel spins", "energy_meV_per_magnetic_atom": 0}, {"order": "spins opposed in 1/4 of the Co–Co pairs at 4.64 Å and half at 6.56 Å", "energy_meV_per_magnetic_atom": 32}, {"order": "spins opposed in half of the Co–Co pairs at 4.64 Å and all at 6.56 Å", "energy_meV_per_magnetic_atom": 42}, {"order": "spins opposed in 2/3 of the Co–Co pairs at 4.64 Å and 1/3 at 6.56 Å", "energy_meV_per_magnetic_atom": 73}]}, "structure": {"cell": {"a": 6.559}, "sites": [["Nb", "4a", 0, 0, 0], ["Co", "4c", 0.25, 0.25, 0.25], ["Ni", "16e", 0.6242, 0.6242, 0.6242]], "relaxed_in": "r²SCAN", "starting_structure": "a calculated one from the Alexandria database"}, "ground_state": {"method": "r²SCAN", "program": "dft", "energy_above_hull_meV_per_atom": 46}, "notes_on_the_results": {"notes": ["By their coarse meshes of k-points, the list's energies can be several meV off.", "The polarisation is averaged over about 0.1 eV, and is negative since it favours the minority spin.", "This is the lowest state found from six collinear starts. The list's distances and energies, per Co, are from rougher runs with fewer k-points, on the structure relaxed from parallel spins. With the two compared states relaxed and with the full k-points, the best other state of short period (spins opposed in half of the pairs at 4.64 Å and all at 6.56 Å) lies 39 meV per Co higher. An order that turns over less often, as with two layers up and two down, or unevenly, as with one spin in four, lies closer to parallel spins, at +32 meV per Co in the rougher runs, but isn't counted as the best other state. The list leaves out further states, from +75 up."]}}